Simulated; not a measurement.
{"molecule": "SnHBr2", "what": "The cross section and rate for the ionisation of dibromohydridotin by electrons, with its polarisability, in the gas", "formula": "HBr2Sn", "about": "Each species is calculated as one molecule in vacuum, in its lowest form found. Molecules are chosen to fill series, and some have never been made.", "series": ["The ions of MHBr2, in the gas", "The ions of SnBr2X, in the gas", "The ions of SnHX2, in the gas", "The ions of SnHₙBr2, in the gas", "The ions of SnH₃₋ₙBrₙ, in the gas", "The ions of SnHBrₙ, in the gas"], "method": {"structure": "The lowest form found of the neutral, a doublet, from starts that the learned potential OrbMol-v2 proposed. It was relaxed in ωB97X-D3(BJ), in PySCF.", "cross_section": "The binary-encounter-Bethe (BEB) model of Kim and Rudd (Phys. Rev. A 50, 3954), a formula with no fitted constant, on the binding and kinetic energies of Hartree–Fock orbitals from PySCF 2.15.1. Those are in def2-TZVP. The level with the largest share (92%) of the orbital that ωB97X-D3(BJ)'s ion lacks is moved to ωB97M-V's vertical ionisation energy, as is any that lies above that, and the others keep Hartree–Fock's energies, which are often too deep. The rates depend strongly on those levels, so they're rougher than the peak. It's the total over all the ions that a collision gives, but leaves out excitation followed by autoionisation. Orbitals of like energies are listed together. Atoms beyond Ne have that basis uncontracted, and SBKJC core potentials, after Huo and Kim (Chem. Phys. Lett. 319, 576). Ionisation from those cores is left out.", "on_G₀W₀'s_levels": "The same sum, on ωB97X-D3(BJ)'s orbitals in that basis, with their binding energies from PySCF's G₀W₀ (density-fitted, by analytic continuation), and with no level moved. Each estimates a band of the photoelectron spectrum, without spin–orbit coupling, though beyond about 20 eV a real band often breaks up into satellites. Levels that DFT puts deeper than 40 eV only keep DFT's energies, and are marked so. A level's make-up is Löwdin's, in the free atoms' orbitals. Each spin has levels of its own, which only roughly stand for the ion's multiplets.", "dipole_and_polarisability": "ωB97M-V without its VV10 term, in PySCF, with all electrons in x2c-TZVPPall and diffuse functions. The polarisability is the electronic part alone, from the dipole in small static fields."}, "checks_against_measurements": ["On 13 measured peak cross sections of main-group molecules (etchants, CO2 and halides of Si, Ga, Ge and Sn), BEB on Hartree–Fock's levels is off by a mean of 1.54 Å² (20.6%), and it misses the limits that were set beforehand (20% in values, 50% in their differences, and 85% of those with the right sign). Its mean signed error is -9.8%, and its largest is 3.71 Å². Its differences between related molecules are 38% off, and 10 of the 11 that are clearly not zero have the right sign. On those 13, BEB on G₀W₀'s levels is off by 22.7%, and misses the limits too. On 7 more (alcohols, oxides of nitrogen and C2H2), which are too few to judge, the two are off by 12.5% and 20.6%, or 16.1% and 19.5% with a rough value for SiMe4.", "The rates, and the cross sections away from the peak, aren't checked.", "On 240 measured photoelectron bands up to 20 eV, of 50 small closed-shell molecules with no metal (matched in order), G₀W₀ is off by a mean of 0.24 eV (1.6%) and at most 1.0 eV, which passes the limit of 3% that was set beforehand. On 58 measured first bands of closed shells, many with heavy atoms, G₀W₀ is off by a mean of 0.15 eV (1.3%) and at most 0.5 eV, which passes the limit of 3% that was set beforehand. Radicals' aren't checked.", "On 16 measured polarisabilities (of hydrides, halides, three metallocenes and OsO4), ωB97M-V is off by a mean of 0.31 Å³ (3.6%), which passes the limit of 6% that was set beforehand, as do its trends. It had no case like this one, so this counts as unchecked."], "vertical_ionisation_energy_eV": {"ωB97M-V": 8.87, "PBE0-D3(BJ)": 8.79, "r²SCAN-D4": 8.8, "B2GP-PLYP-D3(BJ)": 8.79, "CCSD(T)": 8.78}, "Hartree–Fock_orbitals_[binding_eV,kinetic_eV,electrons]": [[9.5, 14.7, 1, "moved to the ionisation energy"], [11.3, 18.0, 4], [11.6, 17.6, 2], [11.8, 16.1, 1], [12.3, 15.1, 1], [12.7, 16.5, 1], [13.0, 13.9, 1], [13.2, 16.7, 1], [13.7, 13.9, 1], [17.2, 10.7, 1], [18.3, 10.2, 1], [27.9, 12.9, 3], [28.3, 12.3, 1]], "BEB_cross_section_Å²": {"10 eV": 0.152, "12 eV": 0.648, "15 eV": 2.81, "20 eV": 6.1, "30 eV": 9.84, "50 eV": 12.1, "70 eV": 12.1, "100 eV": 11.2, "200 eV": 8.19, "500 eV": 4.52, "1000 eV": 2.67}, "its_peak": {"eV": 58, "Å²": 12.2}, "BEB_rate_coefficient_for_Maxwellian_electrons_m³_per_s": {"kT = 2 eV": {"value": 4.4e-16, "with_the_methods'_highest_and_lowest_ionisation_energies": [4.4e-16, 4.6e-16]}, "kT = 3 eV": {"value": 3.5e-15, "with_the_methods'_highest_and_lowest_ionisation_energies": [3.5e-15, 3.6e-15]}, "kT = 5 eV": {"value": 2.2e-14, "with_the_methods'_highest_and_lowest_ionisation_energies": [2.2e-14, 2.2e-14]}, "kT = 10 eV": {"value": 1e-13, "with_the_methods'_highest_and_lowest_ionisation_energies": [1e-13, 1e-13]}}, "on_G₀W₀'s_levels": {"G₀W₀_levels_[binding_eV,kinetic_eV,electrons,make-up]": [[9.0, 15.1, 1, "36% Br 4p, 35% Sn 5p"], [10.8, 18.2, 4, "96% Br 4p"], [11.0, 17.8, 2, "95% Br 4p"], [11.3, 15.9, 1, "88% Br 4p"], [11.7, 15.2, 1, "80% Br 4p"], [12.2, 16.6, 1, "81% Br 4p"], [12.4, 13.9, 1, "49% Br 4p, 26% Sn 5p"], [12.5, 16.8, 1, "82% Br 4p"], [12.9, 14.0, 1, "41% Br 4p, 28% H 1s"], [16.2, 10.7, 1, "46% Sn 5s, 26% Br 4p"], [16.8, 10.3, 1, "51% Sn 5s, 22% Br 4p"], [24.0, 13.0, 4, "88% Br 4s"]], "BEB_cross_section_Å²": {"10 eV": 0.121, "12 eV": 0.939, "15 eV": 3.46, "20 eV": 7.02, "30 eV": 11.1, "50 eV": 13.4, "70 eV": 13.2, "100 eV": 12.1, "200 eV": 8.82, "500 eV": 4.84, "1000 eV": 2.85}, "its_peak": {"eV": 56, "Å²": 13.4}, "BEB_rate_coefficient_for_Maxwellian_electrons_m³_per_s": {"kT = 2 eV": 5.4e-16, "kT = 3 eV": 4.2e-15, "kT = 5 eV": 2.5e-14, "kT = 10 eV": 1.1e-13}, "agreement": "Its first level, at 9.04 eV, is 2% above ωB97M-V's vertical ionisation energy without its spin–orbit shift. Its peak is 10% above that on Hartree–Fock's levels, and its rate at kT = 3 eV is 20% above theirs."}, "in_ωB97M-V": {"dipole_moment_D": 2.24, "mean_polarisability_Å³": 13.1}, "atoms_in_ωB97X-D3(BJ)_Å": "Sn 0.000 0.000 0.000; H -1.083 0.940 0.956; Br 0.133 1.073 -2.214; Br 2.234 0.212 1.015", "run_times": ["ωB97X-D3(BJ) relaxations of a neutral species, with its vibrations, and its single points in four functionals and with spin–orbit coupling, and its ions at that structure, its Hartree–Fock orbitals and its dipole in small fields, in PySCF (4 atoms): 382 s on 4 vCPUs (Intel Xeon).", "ωB97X-D3(BJ) single points of a neutral and its cation, with the neutral's Hartree–Fock orbitals and G0W0 levels, in PySCF (4 atoms): 86 s on 4 vCPUs (Intel Xeon)."]}